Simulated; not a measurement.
{"formula": "Cu3V2O8", "space_group": "P-1", "property": "magnetic ground state among collinear orders", "method": {"name": "r²SCAN", "program": "dft", "known_error": "On insulators without a U in our tests, it told rightly whether a magnet has a net moment or is an antiferromagnet in 124 of 135, missed measured ordered moments by 0.4 μB on average, and gave an order to 9 of 22 that really have none."}, "notes": ["The moments are spins alone, and a site's is that within a sphere whose radius is about 0.4 of its atom's shortest bond.", "A label such as Cu1 counts that element's sites, in the structure's order."], "caution": "Some of these results are doubtful; see the notes after them.", "structure": {"cell": {"a": 5.078, "b": 5.416, "c": 6.501, "alpha": 69.47, "beta": 87.89, "gamma": 68.83}, "sites": [["Cu", "1a", 0, 0, 0], ["Cu", "2i", 0.2638, 0.1873, 0.3289], ["V", "2i", 0.3667, 0.3421, 0.7853], ["O", "2i", 0.1373, 0.6696, 0.6519], ["O", "2i", 0.2282, 0.1975, 0.0325], ["O", "2i", 0.3105, 0.6444, 0.167], ["O", "2i", 0.3796, 0.1396, 0.6221]], "relaxed_in": "r²SCAN", "starting_structure": "a measured one from the Crystallography Open Database"}, "values": {"magnetic_order": "antiferromagnetic", "kind_of_order_is_decided_in_this_method": true, "net_moment_μB_per_formula_unit": 0.0, "site_moments_μB": {"Cu1": [0.62, -0.62], "Cu2": [0.67, -0.67], "O1": [0.04, -0.04], "O2": [0.11, -0.11], "O3": [0.05, -0.05]}, "list_of_orders": [{"order": "the ground state's order (spins opposed in all of the Cu2–Cu2 pairs at 2.89 Å, none of the Cu1–Cu2 pairs at 3.18 Å, none at 3.91 Å and none of the Cu2–Cu2 pairs at 4.02 Å)", "energy_meV_per_magnetic_atom": -9.6}, {"order": "spins opposed in none of the Cu2–Cu2 pairs at 2.89 Å, none of the Cu1–Cu2 pairs at 3.18 Å, none at 3.91 Å and all of the Cu2–Cu2 pairs at 4.02 Å", "energy_meV_per_magnetic_atom": -8.0}, {"order": "spins opposed in all of the Cu2–Cu2 pairs at 2.89 Å, none of the Cu1–Cu2 pairs at 3.18 Å, all at 3.91 Å and none of the Cu2–Cu2 pairs at 4.02 Å", "energy_meV_per_magnetic_atom": -7.9}, {"order": "parallel spins", "energy_meV_per_magnetic_atom": 0}]}, "ground_state": {"method": "r²SCAN", "program": "dft", "energy_above_hull_meV_per_atom": 7}, "notes_on_the_results": {"notes": ["By their coarse meshes of k-points, the list's energies can be several meV off.", "Another structure of this formula, a measured one (COD 9015127) in space group P2_1/c, lies 5 meV per atom below the crystal.", "Spins are opposed in all of the Cu2–Cu2 pairs at 2.92 Å and in none of the Cu1–Cu2 pairs at 3.18 Å. The spins form alternating (1 −2 0) layers, 1.8 Å apart.", "This is the lowest state found from 18 collinear starts. The list's distances and energies, per Cu, are from rougher runs with fewer k-points, on the structure relaxed from parallel spins. With the two compared states relaxed and with the full k-points, this state lies 10.7 meV per Cu below parallel spins. The list leaves out further states, from −7.6 up.", "Without a U, the gap in r²SCAN of a compound with moments on an open d shell can be several times too narrow."]}}